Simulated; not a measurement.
{"formula": "MgMo3S4", "space_group": "P-1", "property": "refractive index and optical absorption", "method": {"name": "r²SCAN by independent particles, moved to HSE06's gap, without excitons, local fields, phonons or spin–orbit coupling", "program": "dft", "known_error": "In our tests on 54 crystals with direct gaps over 1.2 eV, it missed the refractive index measured below the gap by 3% on average, while Abbe numbers were about a quarter too high, and absorption near the edge was often only half the measured."}, "notes": ["The onsets share the error of HSE06's gap. In our tests on 150 semiconductors to which it gave 1 to 4 eV, HSE06 missed the measured gap by 0.3 eV on average, and was up to about 1 eV too narrow in ionic ones.", "Coordinates of k are in the reciprocal axes of the conventional cell.", "The remaining notes are on the crystal's structure and ground state.", "The gap in r²SCAN is typically 20 to 30% too narrow, by our tests."], "caution": "Some of these results are doubtful; see the notes after them.", "structure": {"cell": {"a": 6.691, "b": 6.627, "c": 6.571, "alpha": 98.09, "beta": 90.94, "gamma": 100.07}, "sites": [["Mg", "2i", 0.1026, 0.291, -0.0169], ["Mo", "2i", 0.2359, 0.0313, 0.4164], ["Mo", "2i", 0.3962, 0.7282, 0.5411], ["Mo", "2i", 0.4562, 0.0957, 0.7694], ["S", "2i", 0.1128, 0.8767, 0.7312], ["S", "2i", 0.2101, 0.673, 0.2027], ["S", "2i", 0.2894, 0.3616, 0.636], ["S", "2i", 0.402, 0.2061, 0.1441]], "relaxed_in": "r²SCAN", "starting_structure": "a calculated one from the Materials Project"}, "values": {"refractive_index_at_long_wavelengths": 3.49, "electronic_permittivity": 12.2, "refractive_index_at_589_nm": 4.4, "refractive_index_at_589_nm_by_polarisation": {"at 41° from b": 4.13, "at 40° from a": 4.32, "at 47° from c": 4.74}, "birefringence_at_long_wavelengths": 0.181, "birefringence_at_589_nm": 0.611, "abbe_number": null, "onset_of_direct_absorption_at_1_per_μm_eV": 2.08, "onset_above_band_gap_eV": 0.2, "onset_of_direct_absorption_at_10_per_μm_eV": 2.33, "direct_absorption_at_589_nm_per_μm": 1.6, "efficiency_of_an_ideal_solar_cell_0.5_μm_thick_by_direct_absorption_percent": 19.2}, "ground_state": {"method": "r²SCAN", "program": "dft", "energy_above_hull_meV_per_atom": 0, "magnetic_order": "none"}, "notes_on_the_results": {"notes": ["Every transition is moved up by 0.57 eV, which makes the least direct gap 2.01 eV, as in HSE06. The band gap in HSE06 is 1.89 eV, and without phonons nothing is absorbed between the two.", "The transition across r²SCAN's least direct gap, at a point near k = (0.43, 0.2, −0.12), is weak: its Kane energy 2|p|²/m is 0.11 eV, as a mean over polarisations. The first transition at that point whose mean Kane energy is 1 eV or more lies 1.90 eV higher.", "Some polarisation reaches 1 per μm at 2.05 eV, and at 2.14 eV all of them do, a spread of 0.09 eV. The first polarisation lies at 41° from a and the last at 39° from a, 77° apart.", "Up to 9 eV, the mean ε₂, smoothed, has a peak of 16 at 3.1 eV.", "Light of 589 nm lies above the direct gap, so the index there is the real part of a complex one, which we haven't tested and which can change fast with the wavelength. The mean index rises by 0.5276 from 656 to 486 nm, for an Abbe number of 6.5, which doesn't count, since the crystal absorbs at or near those wavelengths.", "Sunlight (AM1.5G) offers 17.2 mA/cm² above the band gap of 1.89 eV, of which a film 500 nm thick on a mirror, with no reflection at its front, absorbs 13.2 by direct transitions. With only the radiative loss of a perfect absorber with that gap, a film's efficiency would be 19.2%.", "The remaining notes are on the crystal's structure and ground state.", "The crystal's relaxation moved far from the starting structure."]}, "run_times": {"this_property": ["HSE06 single point with band energies (16 atoms, 60 k-points, bands at 15 k-points): 66 s on 16 vCPUs (AMD EPYC).", "r²SCAN single point with independent-particle optics, 2 runs (16 atoms, 60 k-points): 35 s (1 k-point for the optics, 52 empty bands) and 10 min (87 empty bands) on 4 vCPUs (AMD EPYC).", "Together these used 61 vCPU-minutes."]}}